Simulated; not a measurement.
{"formula": "Zr2CuIn3", "space_group": "Cm", "property": "optical response and colour of a metal", "method": {"name": "r²SCAN", "program": "dft", "known_error": "In our tests on 21 metals, its reflectance near 633 nm missed the measured one by 4 percentage points in the median, but by 19 to 28 in copper, TiN and AuAl₂, and in an earlier test by 38 in VN."}, "notes": ["The spectrum is that of independent particles, without local fields or spin–orbit coupling. The free electrons' damping isn't calculated, but taken as 0.1 eV. The transitions between bands are smeared by 0.1 eV, and their lifetimes, which would smooth peaks and dips, are left out.", "A reflectance is a flat surface's at normal incidence, and the colour is that of its mirror reflection in daylight. They and ε are means over polarisations. The film is free-standing and has that mean ε, and the sunlight is AM1.5G. The sphere is far smaller than the wavelength, and a value for a range is a mean over photon energy. The dip is the lowest clear local minimum from 390 to 750 nm, and its place is only rough.", "The lowest plasmon is taken as the first energy at which ε₁ rises through zero with an ε₂ under 2, or under 5 if that zero is sharp. The strongest peak of energy loss can lie far higher. Over 8 eV ε₁ often grazes zero, so the plasmon can be many eV wide, and another zero could have counted. Its energy hasn't been tested against measurement."], "caution": "The crystal's structure or ground state is in some doubt; see the notes after the results.", "structure": {"cell": {"a": 10.362, "b": 4.637, "c": 6.592, "beta": 129.05}, "sites": [["Zr", "2a", 0, 0, 0], ["Zr", "2a", 0.014, 0, 0.5046], ["Cu", "2a", 0.3284, 0, 0.5169], ["In", "2a", 0.3429, 0, 0.1001], ["In", "2a", 0.6455, 0, 0.893], ["In", "2a", 0.692, 0, 0.4338]], "relaxed_in": "r²SCAN", "starting_structure": "a guess, made by putting other elements into another crystal's structure, and relaxing or resizing it with learned potentials"}, "values": {"unscreened_plasma_energy_of_free_electrons_eV": 2.35, "least_unscreened_plasma_energy_over_polarisations_eV": 1.86, "polarisation_of_plasmon_and_onset": "in the direction in which the crystal conducts best", "lowest_plasmon_eV": 13.77, "interband_onset_eV": null, "reflectance_percent": {"450 nm": 47, "550 nm": 45, "633 nm": 47, "650 nm": 47}, "permittivity_at_633_nm": {"ε1": 5.6, "ε2": 17}, "dip_in_reflectance": {"wavelength_nm": 500, "reflectance_percent": 45}, "interband_ε2": {"0.5 eV": 52, "0.75 eV": 36, "1 eV": 30, "1.25 eV": 26, "1.5 eV": 21, "2 eV": 17, "3 eV": 18, "5 eV": 14}, "colour_CIELAB": {"L*": 73, "a*": 2, "b*": -1, "C*": 2}, "sunlight_absorbed_by_an_opaque_piece_percent": 48, "daylight_through_a_10_nm_film_percent": 27, "width_of_hyperbolic_range_eV": 0.0, "absorption_of_a_small_sphere_in_water_um2_per_um3": {"400 to 700 nm": 12, "700 to 1350 nm": 5.3}, "mean_interband_ε2_from_800_to_2500_nm": 31}, "ground_state": {"method": "r²SCAN", "program": "dft", "energy_above_hull_meV_per_atom": 81, "magnetic_order": "none"}, "notes_on_the_results": {"notes": ["The free electrons' plasma energy is 2.35 eV (3.1 along c, 1.9 perpendicular to the bc plane and 1.9 along b). The plasmon is given for light polarised in the direction in which the crystal conducts best. That polarisation's ε₁ first rises through zero at 1.56 eV, but with an ε₂ of 18 that is too damped to count as a plasmon. The lowest zero that is sharp, or has little loss, is the plasmon at 13.77 eV.", "For light polarised in the direction in which the crystal conducts best, the ε₂ of the transitions between bands is already over 1 at 0.3 eV, the lowest energy that is looked at, so no onset is given. A clear window, in which it stays under 1 just above the plasmon, is looked for only where the plasmon lies under 5 eV.", "At 633 nm, depending on the polarisation, the reflectance runs from 46 to 48%, a contrast of 3 points by the unrounded values.", "The absorption of a small sphere of it in water has no strong, clear peak between 0.5 and 5 eV, but rises to 40 μm² per μm³ by 5 eV. The sphere's plasmon needs ε₁ near −3.5 and a small ε₂.", "From 0.3 eV, the lowest energy that is looked at, to 1.56 eV, ε₁ is negative for one polarisation and positive for another, and that is the widest of several such stretches. But to count as hyperbolic it has to be larger in size than ε₂ in both, and no such range is 0.05 eV wide. Within that stretch it comes nearest at 0.56 eV, where ε is −32 + 68i along c and 22 + 37i perpendicular to the bc plane.", "The remaining notes are on the crystal's structure and ground state.", "The crystal's relaxation moved far from the starting structure."]}, "run_times": {"this_property": ["r²SCAN single point with independent-particle optics (6 atoms, 525 k-points, 88 bands, k·p interpolation between the k-points): 2.4 min on 4 vCPUs (Intel Xeon)."]}}